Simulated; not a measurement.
{"formula": "Mn4Sb3Te", "space_group": "P-6m2", "property": "Mössbauer parameters", "of": {"nucleus": "121Sb"}, "method": {"name": "r²SCAN", "program": "dft", "known_error": "In our tests its isomer shifts missed 16 measured ones by 0.5 mm/s on average, and its quadrupole couplings missed 83 measured ones of various elements, three of them Sb's, by 10% in the median."}, "notes": ["The parameters are for atoms at rest. Velocities are for the γ ray of 37.13 keV. The coupling is eQVzz, for the ground level's tabulated quadrupole moment Q of −543 mb (Stone, IAEA, INDC(NDS)-0833, 2021). A site's number counts its element's sites in the structure's order.", "The hyperfine field rests on the calculated magnetic order, leaves out its orbital and dipolar parts, and isn't given as a value. At Sb in Pd₂MnSb it was 15% too large (Phys. Rev. C 13, OSTI 7362589).", "The isomer shift is against InSb, from the density at the nucleus by a straight line that is fitted to the measured shifts of 16 sites. In our tests that line put InSb itself at +0.47 mm/s, and not at zero. How well it ranks similar crystals hasn't been tested.", "Spin–orbit coupling is left out, which can move the gradients at and beside Sb and Te. In our tests it moved some heavy elements' by next to nothing, and Bi's in Bi₂Se₃ by over half.", "The gradients are those of the magnetic state, whose order, uneven filling of the orbitals or slight distortion can give a site a gradient or an asymmetry that the structure's symmetry forbids.", "The remaining notes are on the crystal's structure and ground state.", "r²SCAN can give a metal moments that are too large, or that the real one lacks, and can choose the wrong order.", "r²SCAN's large moments on Mn made several metals' volumes over 5% too large in our tests."], "caution": "Some of these results are doubtful; see the notes after them.", "structure": {"cell": {"a": 4.143, "c": 12.137}, "sites": [["Mn", "2g", 0, 0, 0.1209], ["Mn", "2g", 0, 0, 0.3679], ["Sb", "1c", "1/3", "2/3", 0], ["Sb", "2i", "2/3", "1/3", 0.2359], ["Te", "1d", "1/3", "2/3", 0.5]], "relaxed_in": "r²SCAN", "starting_structure": "a calculated one, made by putting other elements into a structure from the Materials Project or the Crystallography Open Database and relaxing it with the learned potential PET-OMat"}, "values": {"sites": {"Sb1": {"isomer_shift_mm_per_s": -0.46, "quadrupole_coupling_mm_per_s": -2.99, "Vzz_1e21_V_per_m2": 6.81, "asymmetry": 0, "Vzz_axis": "along c", "contact_hyperfine_field_T": null}, "Sb2": {"isomer_shift_mm_per_s": 0.03, "quadrupole_coupling_mm_per_s": 0.43, "Vzz_1e21_V_per_m2": -0.99, "asymmetry": 0, "Vzz_axis": "along c", "contact_hyperfine_field_T": null}}, "mean_isomer_shift_mm_per_s": -0.14}, "ground_state": {"method": "r²SCAN", "program": "dft", "energy_above_hull_meV_per_atom": 49, "magnetic_order": "antiferromagnetic", "kind_of_order_is_decided_in_this_method": false}, "notes_on_the_results": {"notes": ["At Sb1, a coarser mesh of k-points changes the quadrupole coupling by 0.23 mm/s.", "At Sb1 the calculation gives a contact hyperfine field of size 79.0 T.", "At Sb2, a coarser mesh of k-points changes the quadrupole coupling by 0.05 mm/s.", "At Sb2 the calculation gives a contact hyperfine field of size 64.7 T.", "By Löwdin's projections, Sb1's valence shell holds 1.78 s and 3.82 p electrons, of which the p orbital along the axis of Vzz holds 1.22 electrons, and the two across it 1.30 each on average; Sb2's valence shell holds 1.78 s and 3.99 p electrons, of which the p orbital along the axis of Vzz holds 1.34 electrons, and the two across it 1.32 each on average. These counts move charge from anions to cations, so they compare only between sites with like neighbours, and to about 0.03 electron. In our tests an imbalance of under 0.2 electron followed the gradient poorly. In a few test crystals an s electron was worth about −19 mm/s of shift, and a p electron +1.", "The remaining notes are on the crystal's structure and ground state.", "The magnetic order is undecided, since the lowest states are too close to rank with confidence."]}, "run_times": {"this_property": ["r²SCAN single point with electric field gradients, 2 runs (16 atoms, spin-polarised): 40 s (288 k-points) and 46 s (675 k-points) on 16 vCPUs (AMD EPYC).", "r²SCAN single point (16 atoms, 432 k-points, spin-polarised): 42 s on 16 vCPUs (AMD EPYC).", "Together these used 34 vCPU-minutes."]}}